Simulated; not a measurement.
{"guest": "Al", "face": "Ir(100)", "about": "Al in place of Ir, from the face inwards. That bears on whether it gathers at the face of a growing film of Ir, or is buried in it. The real clean face rebuilds into a denser layer, for which this cell has no room.", "method": "Plane-wave PAW DFT in VASP 6.6.1, with its usual datasets at 450 eV. rev-vdW-DF2 made the structures, from the proposals of the learned potential PET-MAD. RPBE, BEEF-vdW and r²SCAN+rVV10 are single points on those, with all lengths scaled to each one's own lattice. The face is an ideal one, in a small cell with no other defect, and energies are electronic unless they say otherwise. The slab is Ir48, 9.6 Å thick with its lowest 16 atoms held, in a cell of 0.60 nm² by 23.2 Å. Its k-mesh is 3×3 for structures and 5×5 for energies, which are extrapolated from a Gaussian smearing of 0.2 eV, and have a dipole correction. The slab's runs have no spin, and each state was tested for a magnet from one start in rev-vdW-DF2. Against rev-vdW-DF2's, lengths are +0.7% in RPBE, +0.6% in BEEF-vdW, -0.4% in r²SCAN+rVV10. The guest is counted from solid Al, and the atom that it replaces from solid Ir.", "search": "One Ir atom was replaced in each of 3 of its planes. At each site, PET-MAD relaxed 32 starts up to 1.5 Å off the site, and DFT the lowest one or two that stayed within 2.4 Å of it and left the other atoms on theirs. Any structure in which whole planes of the film had slid was set aside, even if lower, since these values are for the unfaulted film. The guest may be lower between the atoms, on top of the face, or where a neighbour has filled the site, none of which is sought here, and nor is any barrier.", "known_errors": ["Our check against measurements, mostly quoted ones, had only lone atoms in pure metals, with no halogen and only two on a lattice site. It added the interstitials' zero-point energies. For the deepest H's energy against the enthalpy of solution in the bulk, in 14 cases (H), rev-vdW-DF2 was off by a mean 0.11 eV (24% of their mean size), and by 21% in the changes between them, which met our mark. The first figure is 42% in RPBE, 52% in BEEF-vdW and 23% in r²SCAN+rVV10. For the face's state against the deepest, beside the enthalpy of segregation, in 15 cases (C, S, Si and H), rev-vdW-DF2 was off by a mean 0.29 eV (23% of their mean size), and by 56% in the changes between them, which missed our mark. The first figure is 25% in RPBE, 25% in BEEF-vdW and 30% in r²SCAN+rVV10. Those on a lattice site were off by 0.70 eV (50%) and 0.75 eV (79%), against measurements that we had marked beforehand as weak.", "In random samples, the differences between a case's states and tops moved by a mean 0.01 eV (1% of their mean size) and at most 0.10 eV, in 174 cases, with two more k-points each way in rev-vdW-DF2. Lone atoms' formation energies then moved by a mean 0.01 eV (1% of their mean size) and at most 0.14 eV, in 171 cases. The Bader charges' grid wasn't tested.", "Our DFT code, a second code with its own datasets, differed on the energies between states and tops by a mean 0.02 eV (1% of their mean size) and at most 0.14 eV, in 122 cases, and in r²SCAN+rVV10 by a mean 0.02 eV (1% of their mean size) and at most 0.15 eV, in 122 cases. It didn't repeat the formation energies.", "On lattice sites, a larger slab moved those differences in rev-vdW-DF2 by a mean 0.11 eV (13% of their mean size) and at most 0.53 eV, in 18 cases, and the formation energies by a mean 0.09 eV (5% of their mean size) and at most 0.59 eV, in 20 cases.", "Between the atoms, a larger slab moved those differences in rev-vdW-DF2 by a mean 0.08 eV (4% of their mean size) and at most 0.37 eV, in 9 cases, and the formation energies by a mean 0.05 eV (4% of their mean size) and at most 0.20 eV, in 9 cases.", "With three times the starts, on the same potential, 1 of 119 states and 1 of 15 tops were new or over 0.05 eV lower."], "sites": [{"site_under_the_outermost_atoms_Å": 0.0, "the_guest_lies": "in the site", "formation_energy_eV": {"rev-vdW-DF2": -1.79, "RPBE": -1.63, "BEEF-vdW": -1.67, "r²SCAN+rVV10": -1.86, "range": "0.23 eV, 13% of their mean size", "signs": "agree"}, "energy_over_that_at_3.8_Å_eV": {"rev-vdW-DF2": -0.53, "RPBE": -0.32, "BEEF-vdW": -0.36, "r²SCAN+rVV10": -0.43, "range": "0.21 eV, 51% of their mean size", "signs": "agree"}, "in_rev-vdW-DF2": {"move_off_the_site_Å": 0.11, "height_over_the_clean_face's_outermost_atoms_Å": 0.11, "nearest_neighbours_Å": {"Ir": [2.72, 2.72, 2.72, 2.72, 2.75, 2.76, 2.76, 2.76]}, "bader_charge_e": 1.61, "largest_move_of_a_film_atom_Å": 0.03, "it_and_its_neighbours_Å": "Al 0.00 0.00 0.11; Ir -1.92 0.00 -1.81; Ir 0.00 1.92 -1.81; Ir 0.00 -1.92 -1.81; Ir 1.92 0.00 -1.81; Ir -1.95 1.95 0.01; Ir -1.94 -1.95 0.01; Ir 1.95 1.95 0.01; Ir 1.95 -1.95 0.01"}}, {"site_under_the_outermost_atoms_Å": 1.8, "the_guest_lies": "in the site", "formation_energy_eV": {"rev-vdW-DF2": -1.48, "RPBE": -1.54, "BEEF-vdW": -1.56, "r²SCAN+rVV10": -1.69, "range": "0.21 eV, 13% of their mean size", "signs": "agree"}, "energy_over_that_at_3.8_Å_eV": {"rev-vdW-DF2": -0.22, "RPBE": -0.22, "BEEF-vdW": -0.25, "r²SCAN+rVV10": -0.25, "range": "0.03 eV, 13% of their mean size", "signs": "agree"}, "in_rev-vdW-DF2": {"move_off_the_site_Å": 0.04, "height_over_the_clean_face's_outermost_atoms_Å": -1.86, "nearest_neighbours_Å": {"Ir": [2.63, 2.63, 2.63, 2.63, 2.71, 2.71, 2.71, 2.71, 2.75, 2.75, 2.75, 2.75]}, "bader_charge_e": 2.17, "largest_move_of_a_film_atom_Å": 0.05, "it_and_its_neighbours_Å": "Al 0.00 0.00 -1.86; Ir -1.88 0.00 -0.02; Ir 0.00 1.88 -0.02; Ir 0.00 -1.88 -0.02; Ir 1.88 0.00 -0.02; Ir 0.00 -1.93 -3.76; Ir 1.93 0.00 -3.76; Ir 0.00 1.93 -3.76; Ir -1.93 0.00 -3.76; Ir 1.94 1.94 -1.84; Ir 1.94 -1.94 -1.84; Ir -1.94 -1.94 -1.84; Ir -1.94 1.94 -1.84"}}, {"site_under_the_outermost_atoms_Å": 3.8, "the_guest_lies": "in the site", "formation_energy_eV": {"rev-vdW-DF2": -1.26, "RPBE": -1.31, "BEEF-vdW": -1.31, "r²SCAN+rVV10": -1.43, "range": "0.17 eV, 13% of their mean size", "signs": "agree"}, "in_rev-vdW-DF2": {"move_off_the_site_Å": 0.02, "height_over_the_clean_face's_outermost_atoms_Å": -3.79, "nearest_neighbours_Å": {"Ir": [2.71, 2.71, 2.71, 2.71, 2.74, 2.74, 2.74, 2.74, 2.75, 2.75, 2.75, 2.75]}, "bader_charge_e": 2.11, "largest_move_of_a_film_atom_Å": 0.02, "it_and_its_neighbours_Å": "Al 0.00 0.00 -3.79; Ir 1.93 0.00 -5.69; Ir 0.00 1.93 -5.69; Ir 0.00 -1.93 -5.69; Ir -1.93 0.00 -5.69; Ir 1.91 0.00 -1.83; Ir -1.91 0.00 -1.83; Ir 0.00 1.91 -1.83; Ir 0.00 -1.91 -1.83; Ir 1.94 -1.94 -3.77; Ir 1.94 1.94 -3.77; Ir -1.94 -1.94 -3.77; Ir -1.94 1.94 -3.77"}}], "run_times": ["rev-vdW-DF2 single points on a crystal at several volumes in VASP, 2 runs (1 atoms): 359 to 364 s each on 16 vCPUs (AMD EPYC).", "RPBE single points on a crystal at several volumes in VASP, 2 runs (1 atoms): 19 to 35 s each on 16 vCPUs (AMD EPYC).", "BEEF-vdW single points on a crystal at several volumes in VASP, 2 runs (1 atoms): 226 to 347 s each on 16 vCPUs (AMD EPYC, Intel Xeon).", "r²SCAN+rVV10 single points on a crystal at several volumes in VASP, 2 runs (1 atoms): 80 to 100 s each on 16 vCPUs (AMD EPYC).", "a search with the learned potential PET-MAD, 4 runs (48 atoms): 34 to 57 s each on 16 vCPUs (AMD EPYC, Intel Xeon).", "rev-vdW-DF2 relaxation of a slab in VASP, with the learned potential PET-MAD choosing the steps, 5 runs (48 atoms): 438 to 837 s each on 16 vCPUs (AMD EPYC).", "rev-vdW-DF2 single point on a slab in VASP, with Bader's charges by critic2, 4 runs (48 atoms): 344 to 480 s each on 16 vCPUs (AMD EPYC).", "RPBE, BEEF-vdW and r²SCAN+rVV10 single points on a slab in VASP, 4 runs (48 atoms): 1,912 to 3,070 s each on 16 vCPUs (AMD EPYC, Intel Xeon).", "rev-vdW-DF2 test for spin in VASP, 4 runs (48 atoms): 689 to 1,137 s each on 16 vCPUs (AMD EPYC, Intel Xeon)."]}